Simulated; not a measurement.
{"formula": "Fe2(SO4)3", "space_group": "R-3", "property": "surface energy and band edges", "of": {"face": "(0 0 0 1)", "termination": "Fe, with 3 O at 0.11 Å beneath it as cut"}, "method": {"name": "r²SCAN+U (U = 2.5 eV on Fe) on a slab, with HSE06 for the band edges that are marked so", "program": "dft", "known_error": "Magnets with a gap are untested, and on ten faces of other crystals ionisation energies were on average 0.8 eV too low in r²SCAN and 0.4 eV off in HSE06, and up to 1.7 and 1.1 too low. No slab in those tests had a U."}, "notes": ["The slab was started in the crystal's magnetic order, and no other was tried at the face.", "The band edges are the crystal's own, and leave out the face's states in the gap.", "The moments are sizes, for each element's outermost atoms, however deep those lie. Each is within a sphere whose radius is about 0.4 of its atom's shortest bond, so a change in that bond at the face changes the value by that alone.", "The cut breaks 10.2 Fe–O (1.99 Å) bonds per nm², for the two new faces together.", "With a U, the d or f electrons at a face may have several states, and no other was sought.", "The slab is bare and stoichiometric. A learned potential (PET-OMat) chose its cut and starting positions, from which r²SCAN+U relaxed it, with its middle held. A reconstruction may have been missed.", "The remaining notes are on the crystal's structure and ground state.", "In our tests on oxides, the gap in r²SCAN with a U missed measured ones by 0.5 eV on average, and was about as often too wide as too narrow.", "r²SCAN+U can choose the wrong magnetic order, or give one to a crystal that really has none."], "caution": "Some of these results are doubtful; see the notes after them.", "structure": {"cell": {"a": 8.248, "c": 22.404}, "sites": [["Fe", "6c", 0, 0, 0.1443], ["Fe", "6c", 0, 0, 0.3498], ["S", "18f", 0.0027, 0.2904, 0.7493], ["O", "18f", 0.0113, 0.8051, 0.1939], ["O", "18f", 0.0335, 0.2069, 0.0899], ["O", "18f", 0.083, 0.2258, 0.7023], ["O", "18f", 0.0829, 0.2294, 0.3995]], "relaxed_in": "r²SCAN+U (U = 2.5 eV on Fe)", "starting_structure": "a measured one from the Crystallography Open Database", "slab": {"atoms": 102, "thickness_A": 22.4, "surface_cell": {"a": 8.25, "b": 8.25, "gamma": 120.0}}}, "values": {"surface_energy_J_per_m2": 0.8, "ionisation_energy_eV": 9.38, "electron_affinity_eV": 6.8, "ionisation_energy_hse06_eV": 10.32, "electron_affinity_hse06_eV": 6.6, "gap_at_face_eV": 1.96, "filled_surface_states_above_valence_top_eV": 0.27, "empty_surface_states_below_conduction_bottom_eV": 0.35, "tensile_surface_stress_averaged_over_directions_N_per_m": -0.5, "outer_atoms_move_out_from_slab_middle_A": {"Fe": -1.55}, "moment_within_spheres_of_topmost_atoms_μB": {"Fe": 3.66}, "their_moment_within_spheres_in_the_crystal_μB": {"Fe": 4.08}}, "ground_state": {"method": "r²SCAN+U", "program": "dft", "energy_above_hull_meV_per_atom": 0, "magnetic_order": "ferrimagnetic"}, "notes_on_the_results": {"notes": ["Relaxing moves Fe atoms by up to 1.6 Å, so the values are of a face that has rearranged, and may no longer end as it was cut.", "Another cut of this face gives 0.86 J/m².", "The remaining notes are on the crystal's structure and ground state.", "Its opposed Fe moments are equal, as in an antiferromagnet, and it counts as ferrimagnetic only because no symmetry relates their sites."]}, "run_times": {"this_property": ["The learned potential PET-OMat, first guess at the structure, which DFT may not use (34 atoms): 17 s on 4 vCPUs (AMD EPYC).", "The learned potential PET-OMat, screening and relaxations of candidate slabs, 5 runs: from 9 s (at most 96 atoms) to 24 min (at most 200 atoms, 11 faces) on 16 vCPUs, summing to 36 min.", "r²SCAN+U relaxation in a fixed cell, 8 runs (4 k-points, spin-polarised, cell with vacuum): from 44 s (68 atoms, 8 steps) to 6.4 min (170 atoms, 7 steps) on 16 vCPUs (AMD EPYC), summing to 16 min.", "r²SCAN+U single point, 14 runs (spin-polarised): from 15 s (34 atoms, 36 k-points) to 1.8 min (170 atoms, 6 k-points, cell with vacuum) on 16 vCPUs (AMD EPYC), summing to 9.8 min.", "r²SCAN+U single point with band energies, 3 runs (102 atoms, 9 k-points, spin-polarised, cell with vacuum): from 80 s (bands at 8 k-points) to 3.2 min (bands at 20 k-points) on 16 vCPUs (AMD EPYC), summing to 6.0 min.", "r²SCAN+U single point with band energies (34 atoms, 16 k-points, bands at 1 k-point, spin-polarised): 17 s on 4 vCPUs (AMD EPYC).", "HSE06 single point with band energies (34 atoms, 16 k-points, bands at 4 k-points, spin-polarised): 78 s on 16 vCPUs (AMD EPYC).", "HSE06 single point, 4 runs (spin-polarised, cell with vacuum): from 2.5 min (68 atoms, 4 k-points) to 3.4 min (102 atoms, 2 k-points) on 16 vCPUs (AMD EPYC), summing to 11 min.", "r²SCAN+U single point with band energies (170 atoms, 6 k-points, bands at 17 k-points, spin-polarised, cell with vacuum): 8.4 min on 16 vCPUs (AMD EPYC).", "r²SCAN+U single point (102 atoms, 2 k-points, spin-polarised, cell with vacuum): 34 s on 16 vCPUs (AMD EPYC).", "Together these used 24 vCPU-hours.", "These runs were for 4 cuts of its faces together."]}}